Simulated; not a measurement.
{"material": "amorphous Hf₈₇Ta₁₃ oxide", "nominal_atomic_percent": {"Hf": 28.38, "O": 67.37, "Ta": 4.24}, "how_its_cells_were_made": "The learned potential PET-MAD-S 1.6 cooled 6 melts of about 98 atoms (starting temperature 4300 to 4500 K) at 94 to 99 K/ps, with its pressure corrected to DFT's, to 45% of their starting temperature, and then to 300 K in a few ps. VASP, in r²SCAN+rVV10 without spin, then relaxed each glass's atoms and volume at 0 K. Springs kept the hot anions from pairing. So fast a quench leaves more disorder than a real glass has, and the composition may really crystallise or unmix.", "cell": "Number 4 of 6. One cell's values scatter about the glass's.", "atoms_in_the_cell": {"Hf": 28, "O": 66, "Ta": 4}, "structure": {"method": "A learned potential's quench, last relaxed in r²SCAN+rVV10 by our DFT code.", "cubic_cell_side_angstrom": 10.552, "positions_angstrom": {"Hf": [[8.02, 8.4, 0.08], [8.63, 1.38, 5.98], [10.1, 5.48, 0.7], [8.7, 9.79, 3.24], [5.06, 8.17, 2.35], [1.16, 8.71, 2.11], [6.37, 5.74, 8.25], [6.14, 0.41, 7.89], [4.39, 10.46, 4.78], [8.25, 2.82, 2.94], [4.47, 3.42, 6.26], [6.33, 5.39, 1.43], [4.74, 8.21, 9.6], [1.09, 4.14, 3.32], [8.6, 4.86, 5.99], [2.56, 1.16, 1.45], [2.82, 0.39, 7.89], [0.45, 7.75, 9.14], [4.69, 3.39, 10.02], [5.6, 6.13, 5.05], [1.03, 10.36, 4.7], [2.88, 5.89, 8.11], [0.21, 0.41, 9.77], [8.73, 6.65, 3.31], [4.61, 3.03, 3.03], [2.81, 6.19, 0.84], [1.4, 3.49, 9.81], [8.3, 3.04, 8.96]], "O": [[5.54, 9.75, 3.39], [6.69, 7.44, 9.42], [7.65, 1.81, 1.26], [6.45, 3.68, 2.59], [5.19, 9.4, 0.74], [7.84, 10.14, 6.83], [4.14, 7.81, 4.85], [4.81, 6.75, 0.57], [2.67, 0.06, 3.34], [2.57, 2.77, 2.73], [4.44, 4.32, 1.31], [1.24, 1.74, 8.3], [8.28, 3.16, 4.98], [2.33, 5.73, 3.81], [4.33, 1.73, 7.46], [2.51, 2.86, 5.56], [4.7, 4.35, 4.44], [10.45, 5.73, 2.83], [0.1, 10.43, 2.89], [7.16, 7.34, 1.68], [7.76, 8.32, 4.25], [3.58, 5.53, 6.17], [1.38, 8.34, 4.25], [7.18, 2.07, 7.3], [1.33, 9.67, 8.6], [2.8, 7.44, 9.65], [0.87, 5.75, 9.27], [0.17, 1.4, 5.67], [0.86, 1.85, 0.5], [5.39, 6.32, 3.07], [7.69, 9.91, 1.49], [1.73, 7.16, 6.96], [4.71, 4.29, 8.2], [4.91, 1.84, 4.7], [8.23, 4.97, 7.99], [6.58, 4.51, 10.04], [3.12, 2.15, 10.17], [0.96, 7.17, 0.8], [8.36, 5.05, 1.75], [9.12, 1.27, 9.15], [9.43, 6.69, 5.35], [9.71, 9.64, 5.22], [5.33, 9.99, 6.39], [6.25, 4.68, 6.39], [3.06, 7.85, 2.12], [4.31, 10.03, 8.84], [1.86, 4.06, 7.81], [8.09, 1.0, 4.0], [9.54, 3.05, 7.21], [1.43, 4.57, 1.16], [4.67, 6.92, 8.01], [6.96, 10.03, 9.6], [4.77, 1.42, 1.54], [7.44, 5.51, 4.35], [3.1, 4.78, 9.88], [9.64, 8.2, 2.28], [9.22, 6.85, 10.14], [9.88, 9.24, 10.24], [6.09, 1.84, 9.67], [9.58, 8.02, 7.71], [0.2, 4.33, 5.31], [7.0, 7.12, 6.57], [10.17, 2.98, 2.78], [9.86, 3.8, 10.07], [2.6, 10.33, 6.02], [1.78, 10.02, 0.72]], "Ta": [[2.47, 6.99, 5.16], [8.51, 8.32, 6.23], [0.91, 3.04, 6.52], [6.36, 0.58, 0.64]]}}, "density": {"method": "The volume that VASP's r²SCAN+rVV10 gave after the learned potential's quench.", "known_error": "It was 4% from the measured density (root mean square) in 45 oxide glasses and dense films.", "g_per_cm3": 9.58}, "thermal_conductivity": {"method": "Calculated by the harmonic theory of Allen and Feldman, in r²SCAN+rVV10 without spin, by our plane-wave PAW DFT code. That relaxed the cell's atoms again at its volume, to 0.003 eV/Å, and found its force constants by perturbation theory, at 500 eV and Γ. They were interpolated to 4×4×4 wavevectors, with the long-ranged forces of the Born charges. A mode's diffusivity sums its couplings to the others by the heat flux, and we gave that sum's delta function a Gaussian's standard deviation of 1.2 meV, which is four spacings of the lower half of the modes. The modes have Bose–Einstein statistics, and the structure is frozen at every temperature. Anharmonicity, the long free paths of sound waves, any electrons' heat and a film's interfaces are left out.", "known_error": "It usually reads low, and it failed its check on films. For about 55 bulk oxide glasses at room temperature, it gave a median 0.8 of the measured value, and 0.65 to 1.1 for eight in ten. About a quarter of those were measured as diffusivities, which we multiplied by our own heat capacities. For 19 oxide and nitride films the median was 0.8 too, but that range was 0.5 to 1.6, and it predicted the changes between one laboratory's films no better than assuming none. In–Zn and In–Ga–Zn oxides read 0.45 to 0.75, and no oxide of Hf or Zr could be checked. Other temperatures are nearly unchecked, and the cold values can be much lower still, as Si₃N₄'s was at 100 K.", "at_300_k_w_per_m_k": 0.854, "along_x_y_and_z_at_300_k_w_per_m_k": [0.826, 0.883, 0.853], "by_temperature_w_per_m_k": {"100 K": 0.409, "150 K": 0.57, "200 K": 0.695, "250 K": 0.787, "300 K": 0.854, "400 K": 0.938, "500 K": 0.986, "600 K": 1.01}}, "dielectric_response": {"method": "Perturbation theory in r²SCAN+rVV10 by our DFT code, on a shifted 2×2×2 mesh, with the ions' part from the harmonic modes at Γ. One soft mode can dominate that part in a cell.", "known_error": "These weren't themselves checked against measurements. In 356 oxide cells both constants were a median 2% above those of a method in VASP, whose static constant erred by about 25% against measured oxides. That one was 1.6 to 1.8 times too high for five of nine films with much La or Zr, and only 0.4 to 0.6 of the four highest measured constants, those of Nb₂O₅, SrTa₂O₆, LaLuO₃ and a bismuth borate.", "electronic_dielectric_constant": 4.54, "static_dielectric_constant": 24.5, "mean_born_charges_e": {"Hf": 5.1, "O": -2.53, "Ta": 5.98}}, "run_times": ["r²SCAN+rVV10 relaxation, perturbation theory with a field and Allen–Feldman sums in our DFT code (98 atoms): 779 s on 16 vCPUs (AMD EPYC)."]}